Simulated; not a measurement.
{"formula": "TiGeSe4", "space_group": "Cmc2_1", "property": "band gap under pressure", "method": {"name": "r²SCAN+rVV10, from cells of slightly less and more volume with the shape and atoms relaxed, at 0 K", "program": "dft", "known_error": "In our tests of r²SCAN on nine mostly stiff crystals without moments, the gap's dE/d ln V was on average 1.0 eV from the measured one and its dE/dP 7 meV per GPa, though a soft crystal's error per GPa can be many times that."}, "notes": ["Its molecules, chains or layers are only weakly bound to one another, so the modulus, and any slope per GPa, is rough."], "caution": "The crystal's structure or ground state is in some doubt; see the notes after the results.", "structure": {"cell": {"a": 3.61, "b": 14.987, "c": 10.16}, "sites": [["Ti", "4a", 0, 0.1541, 0], ["Ge", "4a", 0, 0.2756, 0.1943], ["Se", "4a", 0, 0.1175, 0.7303], ["Se", "4a", 0, 0.2277, 0.4255], ["Se", "4a", 0, 0.3993, 0.6758], ["Se", "4a", 0, 0.4727, 0.4744]], "relaxed_in": "r²SCAN+rVV10", "starting_structure": "a calculated one from the Alexandria database"}, "values": {"gap_slope_with_pressure_meV_per_GPa": -47.0, "gap_slope_with_log_volume_eV": 1.3, "least_direct_gap_slope_with_log_volume_eV": 1.53, "hydrostatic_bulk_modulus_GPa": 27.7}, "ground_state": {"method": "r²SCAN+rVV10", "program": "dft", "energy_above_hull_meV_per_atom": 49, "band_gap_eV": 0.4, "magnetic_order": "none"}, "notes_on_the_results": {"notes": ["With 2% less and more volume (steps of 0.02 in ln V), and the shape and atoms relaxed, the pressure changes by +0.61 and −0.50 GPa, which is a bulk modulus of 27.7 GPa. Each 1% of volume changes a by 0.11%, b by 0.73% and c by 0.17%.", "The r²SCAN+rVV10 gap changes by −26 meV when squeezed and by +26 meV when stretched, so dE/d ln V is 1.30 eV and dE/dP is −47.0 meV per GPa.", "The least direct gap changes by −31 meV when squeezed and by +30 meV when stretched, so its dE/d ln V is 1.53 eV and its dE/dP is −55.1 meV per GPa.", "The remaining notes are on the crystal's structure and ground state.", "In r²SCAN+rVV10, a gap as narrow as this crystal's is often half the real one, or less."]}, "run_times": {"this_property": ["r²SCAN+rVV10 relaxation in a fixed cell, 6 runs (12 atoms, 144 k-points): from 13 s (1 step) to 40 s (6 steps) on 16 vCPUs (AMD EPYC), summing to 2.6 min.", "r²SCAN+rVV10 single point with band energies, 3 runs (12 atoms): from 7 s (120 k-points, bands at 28 k-points) to 17 s (80 k-points, bands at 56 k-points) on 16 vCPUs (AMD EPYC), summing to 34 s.", "Together these used 51 vCPU-minutes."]}}